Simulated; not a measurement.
{"formula": "NaCu2SnF8", "space_group": "Cmmm", "property": "relaxed structure and formation energy", "method": {"name": "r²SCAN", "program": "dft", "known_error": "On oxides and halides in our tests, it missed measured formation enthalpies by 0.07 eV per atom and volumes by 1% on average. Its competing phases and elements may have used any of our builds. Put on one zero, their energies agreed within 0.13 meV per atom in nine of ten, but about one magnetic run in fifty ended in another state."}, "notes": ["A learned potential took the relaxation's first steps, and DFT finished it. No distortion of lower symmetry was looked for, except any that an order of spins or orbitals brings, so the crystal may be unstable against one.", "The values with spin–orbit coupling rest on a further run, with no atom moved and the spins started along c. All the others leave it out.", "The hull is built from a list of measured and predicted phases of these elements, in the same method. Most of those were relaxed by a learned potential and then loosely by DFT, which in a few left the potential's cell as it was.", "In our tests the cohesive energies of 22 transition metals missed by 0.4 eV per atom on average, and a compound carries its elements' errors in proportion.", "The states at the Fermi level are averaged over about 0.1 eV.", "A label such as F1 counts that element's sites, in the structure's order.", "The formation energy is relative to bcc Na, fcc Cu, grey Sn and F₂ molecules.", "Our list of phases has no other structure of this formula, so none was compared.", "Without a U, r²SCAN can turn an insulating oxide or halide with moments into a metal.", "r²SCAN can give a metal moments that are too large, or that the real one lacks, and can choose the wrong order."], "caution": "Some of these results are doubtful; see the notes after them.", "values": {"formation_energy_eV_per_atom": -2.274, "energy_above_hull_meV_per_atom": 78, "cohesive_energy_eV_per_atom": 3.87, "band_gap_eV": 0.0, "states_at_fermi_level_per_eV_per_atom": 0.31, "unenhanced_sommerfeld_coefficient_mJ_per_K2_per_mol_of_atoms": 0.73, "density_g_per_cm3": 4.4, "volume_Å3_per_atom": 13.25, "magnetic_order": "ferromagnetic", "kind_of_order_is_decided_in_this_method": false, "net_moment_μB_per_formula_unit": 1.0, "formation_energy_with_spin_orbit_eV_per_atom": -2.272, "band_gap_with_spin_orbit_eV": 0.0, "states_at_fermi_level_with_spin_orbit_per_eV_per_atom": 0.31, "dimensions_of_bonding": 3, "is_polar": false, "nearest_neighbours_Å": {"Sn–F": 1.96, "Cu–F": 1.98, "Na–F": 2.13}, "neighbours": {"Na": "6 F (2 at 2.13 and 4 at 2.30 Å) [NaF₆ octahedron, angles 73 to 107°]", "Cu": "6 F (2 at 1.98, 2 at 2.17 and 2 at 2.27 Å) [CuF₆ octahedron, uneven bonds, angles 75 to 104°]", "Sn": "6 F (4 at 1.96 and 2 at 2.04 Å) [SnF₆ octahedron]", "F1": "2 Cu at 1.98 Å and 1 Na at 2.13 Å", "F2": "1 Sn at 2.04 Å and 2 Cu at 2.17 Å", "F3": "1 Sn at 1.96 Å, 1 Cu at 2.27 Å and 1 Na at 2.30 Å"}, "shortest_distances_of_other_pairs_Å": {"Cu–Cu": 3.09, "Na–Sn": 3.26, "Na–Cu": 3.71, "Cu–Sn": 3.78}, "lowest_mixture_of_other_formulas": [{"formula": "Na2SnF6", "space_group": "P4_2/mnm", "share_of_atoms": 0.375, "formation_energy_eV_per_atom": -2.939, "structure_is_from": "the Materials Project"}, {"formula": "CuSnF6", "space_group": "P-1", "share_of_atoms": 0.333, "formation_energy_eV_per_atom": -2.376, "structure_is_from": "the Materials Project"}, {"formula": "CuF2", "space_group": "P2_1/c", "share_of_atoms": 0.25, "formation_energy_eV_per_atom": -1.833, "structure_is_from": "the Materials Project"}, {"formula": "Cu", "share_of_atoms": 0.042}], "energy_above_that_mixture_meV_per_atom": 78}, "structure": {"cell": {"a": 6.738, "b": 7.234, "c": 6.522}, "sites": [["Na", "2a", 0, 0, 0], ["Cu", "4l", 0, 0.5, 0.2368], ["Sn", "2d", 0, 0, 0.5], ["F", "4g", 0.3168, 0, 0], ["F", "4h", 0.3033, 0, 0.5], ["F", "8n", 0, 0.1884, 0.2839]], "relaxed_in": "r²SCAN", "before_relaxation": {"source": "a calculated one from the Alexandria database", "space_group": "Cmmm", "cell": {"a": 6.852, "b": 7.416, "c": 6.598}, "sites": [["Na", "2a", 0, 0, 0], ["Cu", "4l", 0, 0.5, 0.237], ["Sn", "2d", 0, 0, 0.5], ["F", "4g", 0.3184, 0, 0], ["F", "4h", 0.3046, 0, 0.5], ["F", "8n", 0, 0.1868, 0.2831]]}}, "notes_on_the_results": {"notes": ["Through its 6 F, Na shares edges with 2 Sn, and corners with 8 Cu. Through its 6 F, Cu shares edges with 2 Cu, and corners with 4 Na and 4 Sn. Through its 6 F, Sn shares edges with 2 Na, and corners with 8 Cu.", "The magnetic order is undecided, since the lowest states are too close to rank with confidence.", "Any gap is under 0.05 eV. Its Fermi level lies about 0.2 eV above a gap of about 0.5 eV, with 1 electron between them for every 12 atoms, and about 0.3 eV below a gap of about 0.4 eV, with 1 hole between them for every 12 atoms."]}, "run_times": {"relaxation_and_ground_state": ["The learned potential PET-MAD, first guess at the structure, which DFT may not use (12 atoms): 13 s on 4 vCPUs (AMD EPYC).", "r²SCAN single point, 8 runs: from 12 s (12 atoms, 108 k-points, spin-polarised, light settings) to 38 s (24 atoms, 54 k-points, spin-polarised, light settings) on 4 vCPUs (Intel Xeon), summing to 2.8 min.", "r²SCAN single point, 12 runs (spin-polarised): from 4 s (24 atoms, 54 k-points, light settings) to 62 s (24 atoms, 288 k-points) on 16 vCPUs, summing to 4.1 min.", "r²SCAN relaxation, 3 runs (spin-polarised): from 8 s (12 atoms, 256 k-points, 6 steps) to 23 s (24 atoms, 54 k-points, 5 steps) on 16 vCPUs, summing to 39 s.", "r²SCAN single point with band energies, 2 runs (12 atoms, 576 k-points, spin-polarised): 24 s (bands at 25 k-points) and 33 s (bands at 244 k-points) on 16 vCPUs (Intel Xeon).", "r²SCAN single point with density of states (12 atoms, 108 k-points, 864-point k-mesh for the density of states, spin-polarised): 31 s on 16 vCPUs (Intel Xeon).", "r²SCAN+SOC single point with density of states (12 atoms, 108 k-points, 864-point k-mesh for the density of states): 17 s on 16 vCPUs (AMD EPYC).", "Together these used 1.9 vCPU-hours."]}}